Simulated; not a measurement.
{"material": "amorphous Al₀.₈Ca₀.₂O₁.₀₂N₀.₂₅ on monolayer MoS₂", "family": "amorphous insulators on monolayer channels", "design": {"channel": "MoS2", "host": "Al", "guest": "Ca", "share": 0.2, "nitrogen": 0.2}, "what": "one cell of amorphous Al₀.₈Ca₀.₂O₁.₀₂N₀.₂₅", "formula": "Al44Ca11N14O56", "method": "Quenched from the melt with the learned potential PET-MAD, which also gave the vibrations, and relaxed with its cell in r²SCAN (our DFT code). The gap with vibrations is from one snapshot, so its difference from the gap at rest is noisy. A gap is at Γ. It passes over one filled level for every 20 anions, and up to as many empty ones that are spread over fewer than ten atoms. Our DFT code is version 0.2.0, and VASP is version 6.6.1, in our patched build r10. PET-MAD gives forces in two ways, as the gradient of its energy and by a quicker direct prediction, which needn't agree with it. This cell was quenched with the gradient, and the glasses in the method's own check against measurements with the direct forces. The optical permittivity is from r²SCAN in VASP.", "check_against_measurements": {"summary": "This method failed its check, against 20 barriers for holes by photoemission on MoS₂ and WS₂ of one or more layers. A change of insulator was 1.31 eV off (root mean square), where 0.5 was allowed and predicting no change gives 1.28. The values were 1.0 eV off, and the worst, one each of TiO₂ and ZnO, 2.5 eV. Three changes of channel on silica were 0.95 eV off, against 0.57. Six conduction edges by internal photoemission were from 0.4 eV too low to 1.4 eV too high. These figures are from before hydrogen was tethered to the anions in the melt. The channel's gap, which the barrier for electrons subtracts, is unchecked, as are the density, the permittivity and the bonds.", "properties": {}}, "caveats": ["By our own rule, a cell is partly crystallised if its cations' strongest Bragg peak is over half a perfect crystal's. Glassy ones have 0.15 to 0.4 of it, and some lie between.", "The hybrid's gaps of these glasses can miss those of real films by about 2 eV either way. Silica's is 9.9 eV against a measured 8.9 (Afanas'ev and Stesmans, 2000)."], "quench_ps": 13.8, "partly_crystallised": false, "density_g_cm3": 2.889, "optical_permittivity_zz": 3.023, "gap_ev": {"r2scan": 3.538, "hse06": 4.398, "dielectric_dependent_pbe0": 5.827, "dielectric_dependent_pbe0_with_vibrations": 5.346}, "cations": {"Al": {"anions_around": 4.114, "median_bond_angstrom": 1.817}, "Ca": {"anions_around": 5.455, "median_bond_angstrom": 2.383}}, "largest_force_left_ev_angstrom": 0.046, "structure_from_learned_potential": {"lattice_angstrom": [[11.618, 0.0, 0.0], [0.0, 11.618, 0.0], [0.0, 0.0, 11.618]], "sites_fractional": [["Ca", 0.6524, 0.1427, 0.344], ["O", 0.6536, 0.9848, 0.0312], ["Ca", 0.8561, 0.6554, 0.4835], ["O", 0.2716, 0.7781, 0.2544], ["Al", 0.1572, 0.1367, 0.1314], ["O", 0.4432, 0.2673, 0.9262], ["O", 0.0207, 0.2153, 0.1412], ["Al", 0.9615, 0.1711, 0.5307], ["Al", 0.9244, 0.1792, 0.258], ["O", 0.1734, 0.6267, 0.6064], ["O", 0.6011, 0.99, 0.5334], ["O", 0.3878, 0.6236, 0.9642], ["Al", 0.6083, 0.4574, 0.4617], ["Al", 0.4296, 0.7886, 0.241], ["O", 0.6311, 0.301, 0.4746], ["Al", 0.1319, 0.9191, 0.9309], ["O", 0.0653, 0.1773, 0.6469], ["Ca", 0.2514, 0.7427, 0.4794], ["O", 0.6715, 0.7656, 0.5443], ["Al", 0.8502, 0.3867, 0.4234], ["O", 0.5412, 0.7984, 0.3418], ["O", 0.0285, 0.8144, 0.9175], ["O", 0.8506, 0.8371, 0.0935], ["Al", 0.5368, 0.6471, 0.9157], ["N", 0.5642, 0.3801, 0.7256], ["O", 0.0459, 0.8777, 0.2396], ["Al", 0.1229, 0.4685, 0.4025], ["Ca", 0.089, 0.7231, 0.7401], ["N", 0.8716, 0.6377, 0.9316], ["O", 0.454, 0.7761, 0.5914], ["O", 0.9682, 0.4827, 0.4161], ["Al", 0.986, 0.0786, 0.9068], ["Al", 0.8036, 0.9855, 0.0983], ["O", 0.3977, 0.9705, 0.6784], ["O", 0.0386, 0.4459, 0.0179], ["O", 0.9221, 0.0234, 0.5822], ["Al", 0.9449, 0.771, 0.1967], ["Al", 0.9857, 0.3068, 0.0201], ["O", 0.3611, 0.3369, 0.3133], ["N", 0.2983, 0.1405, 0.4558], ["Al", 0.1561, 0.0766, 0.4025], ["O", 0.6283, 0.52, 0.9224], ["Al", 0.5415, 0.0233, 0.67], ["Ca", 0.9251, 0.4434, 0.6589], ["N", 0.2226, 0.041, 0.247], ["Ca", 0.9198, 0.9477, 0.37], ["Al", 0.3948, 0.5621, 0.1052], ["N", 0.235, 0.8495, 0.0304], ["Al", 0.1868, 0.8928, 0.1889], ["O", 0.5245, 0.1679, 0.6925], ["Al", 0.315, 0.0056, 0.5479], ["O", 0.3208, 0.4852, 0.7299], ["Al", 0.0893, 0.2635, 0.7718], ["Al", 0.582, 0.677, 0.6342], ["Ca", 0.6516, 0.6555, 0.2573], ["O", 0.2131, 0.2459, 0.8525], ["O", 0.7531, 0.4964, 0.463], ["O", 0.5115, 0.6977, 0.775], ["O", 0.0963, 0.4129, 0.7386], ["N", 0.1967, 0.3928, 0.5122], ["O", 0.4649, 0.6527, 0.1933], ["Al", 0.1747, 0.6476, 0.2211], ["Al", 0.5528, 0.2796, 0.5992], ["O", 0.2729, 0.7919, 0.8003], ["O", 0.5301, 0.5467, 0.564], ["O", 0.4896, 0.1081, 0.2612], ["Al", 0.8081, 0.2786, 0.891], ["Al", 0.8796, 0.8271, 0.9361], ["O", 0.6175, 0.2956, 0.1931], ["N", 0.816, 0.0661, 0.2323], ["O", 0.5633, 0.4846, 0.3243], ["Al", 0.4968, 0.3757, 0.2478], ["Ca", 0.7675, 0.9118, 0.6404], ["O", 0.421, 0.416, 0.123], ["Al", 0.368, 0.0619, 0.3296], ["Al", 0.4136, 0.8216, 0.748], ["Al", 0.8291, 0.6668, 0.7778], ["N", 0.1621, 0.9596, 0.537], ["O", 0.8028, 0.3976, 0.7994], ["O", 0.1008, 0.0491, 0.0124], ["O", 0.4601, 0.886, 0.1265], ["Ca", 0.5366, 0.1536, 0.0751], ["O", 0.842, 0.3213, 0.2814], ["N", 0.9681, 0.2322, 0.8786], ["Al", 0.0192, 0.6031, 0.9926], ["Al", 0.7462, 0.3652, 0.1595], ["O", 0.6435, 0.9795, 0.7701], ["Al", 0.1979, 0.482, 0.6381], ["Al", 0.3112, 0.2077, 0.9555], ["O", 0.8566, 0.7556, 0.3207], ["N", 0.6765, 0.1952, 0.8953], ["O", 0.8322, 0.3193, 0.0423], ["Al", 0.7391, 0.5981, 0.0099], ["O", 0.3904, 0.9356, 0.429], ["N", 0.0114, 0.1369, 0.3854], ["O", 0.4242, 0.3431, 0.5512], ["O", 0.2423, 0.2623, 0.0887], ["N", 0.8557, 0.0027, 0.9429], ["O", 0.7038, 0.6015, 0.7149], ["O", 0.7588, 0.5172, 0.1429], ["O", 0.8752, 0.2916, 0.5362], ["Al", 0.5501, 0.2544, 0.824], ["Al", 0.6734, 0.4705, 0.7856], ["Al", 0.5356, 0.8559, 0.481], ["O", 0.1345, 0.3941, 0.2688], ["Al", 0.3088, 0.3006, 0.4591], ["N", 0.6331, 0.7169, 0.0213], ["O", 0.149, 0.6219, 0.9095], ["O", 0.351, 0.0746, 0.0065], ["O", 0.1632, 0.6109, 0.3647], ["N", 0.0359, 0.6558, 0.1436], ["O", 0.9269, 0.6382, 0.6669], ["O", 0.4639, 0.8736, 0.9062], ["Al", 0.3676, 0.9295, 0.0119], ["Al", 0.7097, 0.0425, 0.8909], ["O", 0.2509, 0.5401, 0.1419], ["Ca", 0.2278, 0.4467, 0.8985], ["Al", 0.4431, 0.4562, 0.6554], ["Al", 0.266, 0.3824, 0.1934], ["Al", 0.5726, 0.856, 0.0215], ["Al", 0.2633, 0.7184, 0.9341], ["Ca", 0.9706, 0.4815, 0.2091], ["Al", 0.0672, 0.0201, 0.6481], ["O", 0.8199, 0.8153, 0.7939], ["O", 0.0787, 0.9998, 0.8004]]}, "structure_after_r2scan": {"lattice_angstrom": [[11.701, 0.062, -0.031], [0.062, 11.784, -0.017], [-0.031, -0.017, 11.34]], "sites_fractional": [["Ca", 0.6533, 0.1397, 0.3493], ["O", 0.6552, 0.9819, 0.0311], ["Ca", 0.8486, 0.6557, 0.4839], ["O", 0.2684, 0.7785, 0.2573], ["Al", 0.1562, 0.1377, 0.132], ["O", 0.4477, 0.2604, 0.9288], ["O", 0.0209, 0.2169, 0.1397], ["Al", 0.9608, 0.1738, 0.531], ["Al", 0.9239, 0.1812, 0.2565], ["O", 0.1742, 0.6219, 0.6096], ["O", 0.6, 0.9895, 0.5299], ["O", 0.3873, 0.6249, 0.9643], ["Al", 0.6067, 0.4557, 0.4592], ["Al", 0.4254, 0.7892, 0.2426], ["O", 0.6306, 0.3018, 0.4724], ["Al", 0.1292, 0.9196, 0.9315], ["O", 0.0673, 0.1767, 0.6457], ["Ca", 0.2545, 0.7361, 0.4836], ["O", 0.6689, 0.7657, 0.5452], ["Al", 0.8502, 0.3881, 0.4238], ["O", 0.5419, 0.7961, 0.3396], ["O", 0.0284, 0.8157, 0.916], ["O", 0.8506, 0.8385, 0.0946], ["Al", 0.5363, 0.6468, 0.9195], ["N", 0.5663, 0.3794, 0.727], ["O", 0.0472, 0.8815, 0.2349], ["Al", 0.1219, 0.4685, 0.4048], ["Ca", 0.0879, 0.7234, 0.738], ["N", 0.8716, 0.6392, 0.9323], ["O", 0.4539, 0.7758, 0.589], ["O", 0.9671, 0.4827, 0.421], ["Al", 0.9858, 0.0803, 0.9076], ["Al", 0.8048, 0.9853, 0.0998], ["O", 0.4004, 0.9692, 0.6789], ["O", 0.0377, 0.4473, 0.0159], ["O", 0.922, 0.0272, 0.5817], ["Al", 0.9471, 0.7743, 0.1993], ["Al", 0.9862, 0.3098, 0.0189], ["O", 0.3586, 0.333, 0.3119], ["N", 0.2995, 0.1398, 0.4589], ["Al", 0.1577, 0.0783, 0.4028], ["O", 0.6305, 0.5229, 0.9239], ["Al", 0.5408, 0.0247, 0.6695], ["Ca", 0.9302, 0.4472, 0.6604], ["N", 0.2243, 0.0415, 0.2464], ["Ca", 0.9262, 0.952, 0.3726], ["Al", 0.3896, 0.5606, 0.1063], ["N", 0.236, 0.85, 0.0282], ["Al", 0.1877, 0.8947, 0.1894], ["O", 0.5259, 0.1681, 0.6912], ["Al", 0.3147, 0.0034, 0.5479], ["O", 0.3231, 0.4825, 0.7349], ["Al", 0.0922, 0.2639, 0.7711], ["Al", 0.5811, 0.6757, 0.6329], ["Ca", 0.639, 0.6491, 0.2552], ["O", 0.2171, 0.2457, 0.8503], ["O", 0.7495, 0.4961, 0.4545], ["O", 0.5131, 0.6961, 0.7755], ["O", 0.0981, 0.4127, 0.7435], ["N", 0.1965, 0.3907, 0.5146], ["O", 0.4542, 0.652, 0.1977], ["Al", 0.1733, 0.6476, 0.2223], ["Al", 0.5518, 0.2797, 0.5982], ["O", 0.2752, 0.7882, 0.7945], ["O", 0.5292, 0.5458, 0.5635], ["O", 0.4906, 0.1118, 0.2632], ["Al", 0.81, 0.2777, 0.8883], ["Al", 0.881, 0.8295, 0.9351], ["O", 0.6167, 0.2969, 0.1883], ["N", 0.8166, 0.0701, 0.2334], ["O", 0.5556, 0.4811, 0.3203], ["Al", 0.4928, 0.3705, 0.2442], ["Ca", 0.7662, 0.913, 0.6367], ["O", 0.4147, 0.4157, 0.1187], ["Al", 0.3692, 0.0634, 0.329], ["Al", 0.4157, 0.8204, 0.7473], ["Al", 0.8276, 0.6678, 0.7765], ["N", 0.1623, 0.9609, 0.5339], ["O", 0.8037, 0.3972, 0.798], ["O", 0.0997, 0.048, 0.0146], ["O", 0.4587, 0.886, 0.128], ["Ca", 0.5403, 0.1487, 0.0755], ["O", 0.8424, 0.3221, 0.2806], ["N", 0.9697, 0.2322, 0.8765], ["Al", 0.019, 0.6043, 0.9922], ["Al", 0.7447, 0.3664, 0.1588], ["O", 0.6437, 0.9798, 0.7698], ["Al", 0.1999, 0.4798, 0.6425], ["Al", 0.3148, 0.2055, 0.9549], ["O", 0.8667, 0.7656, 0.3303], ["N", 0.6817, 0.1935, 0.8939], ["O", 0.8336, 0.3227, 0.0412], ["Al", 0.7403, 0.6006, 0.0119], ["O", 0.3923, 0.9364, 0.4256], ["N", 0.0143, 0.1403, 0.384], ["O", 0.424, 0.3436, 0.5515], ["O", 0.2417, 0.2604, 0.0884], ["N", 0.8578, 0.0028, 0.9417], ["O", 0.7055, 0.5994, 0.7115], ["O", 0.7583, 0.5171, 0.1459], ["O", 0.8747, 0.2934, 0.5385], ["Al", 0.5542, 0.254, 0.8253], ["Al", 0.6755, 0.4706, 0.7851], ["Al", 0.5353, 0.8564, 0.4794], ["O", 0.1315, 0.3964, 0.2671], ["Al", 0.3075, 0.2982, 0.4611], ["N", 0.6314, 0.7158, 0.0286], ["O", 0.1489, 0.623, 0.9093], ["O", 0.3526, 0.0721, 0.0035], ["O", 0.165, 0.608, 0.3677], ["N", 0.0343, 0.6566, 0.1462], ["O", 0.9274, 0.6393, 0.6659], ["O", 0.4654, 0.8717, 0.9043], ["Al", 0.3674, 0.9289, 0.0091], ["Al", 0.7123, 0.0425, 0.8906], ["O", 0.2466, 0.5395, 0.1398], ["Ca", 0.2264, 0.4461, 0.9051], ["Al", 0.4442, 0.4557, 0.6572], ["Al", 0.2626, 0.3819, 0.193], ["Al", 0.5737, 0.8556, 0.0235], ["Al", 0.263, 0.718, 0.9313], ["Ca", 0.9667, 0.4841, 0.2092], ["Al", 0.0676, 0.0216, 0.6463], ["O", 0.8176, 0.8147, 0.792], ["O", 0.0779, 0.9997, 0.8004]]}, "run_times": ["r²SCAN and HSE06 on the channel in our DFT code, 2 runs (3 to 12 atoms): 8 to 30 s each on 16 vCPUs (AMD EPYC, Intel Xeon).", "melt and quench of the film with PET-MAD, 16 runs (148 atoms): 2,238 to 3,817 s each on 4 vCPUs (AMD EPYC).", "relaxation of the sheet on the film with PET-MAD and D3, 16 runs (184 atoms): 375 to 925 s each on 4 vCPUs (AMD EPYC).", "r²SCAN+rVV10 relaxation of the stack in our DFT code, 16 runs (184 atoms): 57 to 142 s each on 16 vCPUs (AMD EPYC, Intel Xeon).", "melt, quench and vibrations of the glass with PET-MAD, on its energy's gradient, 6 runs (125 atoms): 2,591 to 2,903 s each on 4 vCPUs (Intel Xeon).", "r²SCAN relaxation of the glass in our DFT code, 6 runs (125 atoms): 90 to 636 s each on 16 vCPUs (AMD EPYC, Intel Xeon).", "levels of the glass in our DFT code, once with HSE06 and twice with dielectric-dependent PBE0, 6 runs (125 atoms): 175 to 509 s each on 16 vCPUs (AMD EPYC, Intel Xeon)."]}